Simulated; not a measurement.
{"formula": "K3IrO5", "space_group": "P3_121", "property": "electric field gradients and quadrupole couplings", "method": {"name": "r²SCAN", "program": "dft", "known_error": "These runs use the DFT code's usual PAW data, as the ground state did."}, "notes": ["The gradients are for atoms at rest. Vzz is the tensor's principal value of largest size. A coupling is the size of eQVzz/h, for the isotope's tabulated quadrupole moment Q (Stone, IAEA, INDC(NDS)-0833, 2021). A site's number counts its element's sites in the structure's order.", "Spin–orbit coupling is left out, which can move the gradients at and beside Ir. In our tests it moved some heavy elements' by next to nothing, and Bi's in Bi₂Se₃ by over half.", "The gradients are those of the magnetic state, whose order, uneven filling of the orbitals or slight distortion can give a site a gradient or an asymmetry that the structure's symmetry forbids. Where it makes a site's atoms differ, the largest is given. An NQR line leaves out the hyperfine field of that order, which would split it.", "The gradient at Ir depends on how its open d shell is filled, which spin–orbit coupling, left out here, can change. In our tests on four salts of Fe with nearly degenerate d orbitals, the splittings were mostly 1.6 to 3 times too large.", "The remaining notes are on the crystal's structure and ground state.", "The magnetic orders were compared without spin–orbit coupling, which is strong on Ir, and can change which is lowest.", "r²SCAN can choose the wrong magnetic order, or give one to a crystal that really has none."], "caution": "The crystal's structure or ground state is in some doubt; see the notes after the results.", "structure": {"cell": {"a": 6.1, "c": 14.479}, "sites": [["K", "3a", 0.2815, 0, "1/3"], ["K", "6c", 0.0883, 0.3739, 0.9162], ["Ir", "3b", 0.3807, 0, "5/6"], ["O", "3b", 0.6767, 0, "5/6"], ["O", "6c", 0.1538, 0.8473, 0.9245], ["O", "6c", 0.2249, 0.6946, 0.7646]], "relaxed_in": "r²SCAN", "starting_structure": "a guess, made by putting other elements into another crystal's structure, and relaxing or resizing it with learned potentials"}, "values": {"sites": {"K1": {"Vzz_1e21_V_per_m2": 3.8, "asymmetry": 0.35, "isotope": "39K", "quadrupole_coupling_size_MHz": 5.54, "highest_NQR_line_MHz": 2.82}, "K2": {"Vzz_1e21_V_per_m2": -1.09, "asymmetry": 0.69, "isotope": "39K", "quadrupole_coupling_size_MHz": 1.59, "highest_NQR_line_MHz": 0.858}, "Ir": {"Vzz_1e21_V_per_m2": -71.0, "asymmetry": 0.06, "Vzz_axis": "towards a neighbouring O", "isotope": "191Ir", "quadrupole_coupling_size_MHz": 1400, "highest_NQR_line_MHz": 701}, "O1": {"Vzz_1e21_V_per_m2": -14.4, "asymmetry": 0.75, "isotope": "17O", "quadrupole_coupling_size_MHz": 8.93, "highest_NQR_line_MHz": 2.46}, "O2": {"Vzz_1e21_V_per_m2": -14.5, "asymmetry": 0.77, "isotope": "17O", "quadrupole_coupling_size_MHz": 8.96, "highest_NQR_line_MHz": 2.46}, "O3": {"Vzz_1e21_V_per_m2": 4.62, "asymmetry": 0.06, "isotope": "17O", "quadrupole_coupling_size_MHz": 2.86, "highest_NQR_line_MHz": 0.858}}}, "ground_state": {"method": "r²SCAN", "program": "dft", "energy_above_hull_meV_per_atom": 0, "magnetic_order": "antiferromagnetic"}, "notes_on_the_results": {"notes": ["Among the atoms of Ir, Vzz lies along 3 different directions.", "By Löwdin's projections in the DFT code, Ir's d orbitals hold 6.50 electrons, and dxy + dx²−y² − (dxz + dyz)/2 − dz² is −0.37, with z along the axis of Vzz. These counts move charge from anions to cations, so they compare only between sites with like neighbours, and to about 0.03 electron. A positive imbalance makes Vzz more positive, but uneven p orbitals, which aren't counted, often outweigh it.", "The gradient at Ir is less sure than the known error says.", "The remaining notes are on the crystal's structure and ground state.", "Without a U, the gap in r²SCAN of a compound with moments on an open d shell can be several times too narrow.", "We don't give the band gap with spin–orbit coupling, which is in doubt."]}, "run_times": {"this_property": ["r²SCAN single point with electric field gradients (54 atoms, 54 k-points, spin-polarised): 2.9 min on 16 vCPUs (Intel Xeon).", "r²SCAN single point (54 atoms, 54 k-points, spin-polarised): 4.9 min on 16 vCPUs (Intel Xeon).", "Together these used 2.1 vCPU-hours."]}}